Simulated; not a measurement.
{"material": "amorphous C₆₀Si₂₀H₁₅N₅ at 2.376 g/cm³", "family": "covalent amorphous films", "design": {"base": "C", "second": "H", "second_percent": 15, "third": "Si", "third_percent": 20, "fourth": "N", "fourth_percent": 5, "packing": 86}, "nominal_atomic_percent": {"C": 60.0, "H": 15.0, "N": 5.0, "Si": 20.0}, "method": "One cell of this glass, which learned potentials quenched from the melt and DFT then relaxed. One cell's values scatter about the glass's. Springs hindered gas molecules from forming while it was hot, and where there is Si they also hinder any O from bonding to C or H. The density is an input. So fast a quench leaves far more dangling bonds than a real film has, and the composition may really crystallise or unmix. VASP then calculated the cells in r²SCAN+rVV10 at one k-point, without spin. A cell counts as relaxed if no force is over 0.15 eV/Å. A learned potential proposes how the ions follow a strain or a field, and directions in which it slides are pinned. That can leave one cell's modulus a fifth too high. The moduli are Voigt's averages, an upper bound. Neighbours are counted within 0.4 Å of the sum of their covalent radii but not across four-membered rings, and their means are over the atoms other than hydrogen. The mean bond length averages each kind of bond's median, and leaves out bonds to hydrogen. The formation energy is from the elements' crystals and molecules, whose runs had their own cutoff and k-meshes, with no correction. The electrons' responses are plain r²SCAN's. The spectrum is of independent electrons on a finer mesh, with the empty bands raised by HSE06's shift. The index is at 633 nm, from ε∞ in a finite field, with that spectrum's dispersion. A defect's absorption can pull a cell's index below √ε∞.", "check_against_measurements": {"summary": "Against measurements on deposited films, at their measured densities, this method's mean error, and its root-mean-square error in a change, were: Young's modulus 15% high and 31% (9 cases, and 4 with no value); index 31% high and 76% (10 cases, and 7 with no value); dielectric constant κ 4% low and 23% (13 cases, and 1 with no value). Over amorphous materials of all sorts, they were 1% high and 2% for 50 bond lengths, and 1% high and 13% for 53 coordination numbers. The index did no better than predicting no change. No formation energy or thermal conductivity was compared.", "properties": {"Young's modulus": {"bar": "missed, with an error in a change of 31%, against a bar of 22% and 143% for predicting no change", "least_change_taken_as_resolved": "37%"}, "dielectric constant κ": {"bar": "missed, with an error in a change of 23%, against a bar of 15% and 40% for predicting no change", "least_change_taken_as_resolved": "27%"}, "mean bond length": {"bar": "missed, with an error in a change of 2.7% among films, against a bar of 2% and 22% for predicting no change", "least_change_taken_as_resolved": "4%"}, "mean coordination number": {"bar": "missed, with an error in a change of 13% (15% among films), against a bar of 10% and 69% for predicting no change", "least_change_taken_as_resolved": "17%"}}, "failed": {"refractive index": "an error in a change of 76%, against a bar of 3.5% and 18% for predicting no change"}}, "atoms_in_the_cell": {"C": 66, "H": 16, "N": 6, "Si": 22}, "density_g_per_cm3": 2.376, "youngs_modulus_gpa": 208.157, "mean_coordination": 3.511, "mean_bond_length_angstrom": 1.689, "formation_energy_ev_per_atom": 0.259, "pressure_gpa": -0.004, "bulk_modulus_gpa": 127.062, "shear_modulus_gpa": 84.826, "hse06_gap_between_levels_at_gamma_ev": 0.567, "failures": ["It gave no response to a field. Its gap in r²SCAN is under 0.25 eV, which is too narrow for a finite field."], "structure_from_the_learned_potential": {"cubic_cell_side_angstrom": 10.183, "positions_angstrom": {"C": [[8.153, 0.823, 0.319], [7.234, 8.826, 8.853], [3.959, 8.092, 8.299], [5.494, 9.235, 3.907], [1.156, 7.596, 7.468], [8.909, 8.015, 0.422], [9.358, 7.587, 6.128], [1.063, 4.047, 3.168], [3.553, 1.542, 7.018], [6.848, 3.319, 9.605], [5.385, 10.027, 5.267], [5.258, 0.137, 8.154], [3.701, 3.492, 1.768], [8.693, 8.845, 9.384], [9.843, 5.59, 7.531], [6.569, 3.732, 6.67], [1.8, 4.045, 10.0], [6.357, 7.296, 4.939], [5.26, 4.543, 7.037], [6.458, 6.376, 5.964], [7.69, 5.871, 6.548], [9.469, 6.079, 1.714], [4.341, 5.41, 9.69], [10.037, 1.041, 3.122], [9.668, 9.216, 4.572], [7.532, 0.989, 8.082], [2.42, 5.564, 7.348], [2.51, 1.552, 4.05], [8.213, 2.528, 3.502], [6.841, 3.33, 5.18], [9.005, 4.364, 7.796], [4.493, 9.183, 6.141], [9.217, 0.039, 3.707], [9.227, 0.074, 9.74], [1.01, 6.151, 7.658], [7.384, 1.479, 3.811], [7.756, 4.601, 7.099], [8.722, 4.865, 3.904], [9.054, 4.749, 2.349], [6.761, 0.624, 0.136], [5.744, 5.018, 2.094], [5.058, 7.776, 4.259], [8.699, 1.259, 8.973], [6.573, 0.023, 8.91], [3.861, 8.058, 5.369], [7.853, 3.706, 4.272], [0.36, 8.208, 6.509], [9.484, 2.328, 2.921], [2.877, 6.395, 1.978], [4.85, 1.386, 7.764], [8.776, 8.223, 5.001], [2.645, 3.142, 9.139], [5.168, 3.635, 1.801], [4.617, 9.181, 7.517], [6.425, 2.003, 4.747], [6.974, 9.203, 3.76], [7.464, 8.095, 4.469], [8.765, 6.687, 0.609], [8.944, 6.455, 6.773], [5.262, 5.827, 6.603], [5.301, 1.338, 5.111], [1.681, 1.314, 1.015], [0.732, 9.184, 5.445], [3.425, 3.969, 4.859], [7.778, 0.14, 3.602], [10.114, 3.585, 2.282]], "H": [[1.617, 1.816, 4.653], [6.679, 8.11, 9.466], [6.669, 5.028, 2.658], [6.361, 9.899, 5.746], [9.302, 8.556, 1.278], [8.164, 4.414, 1.823], [0.903, 2.246, 7.171], [4.927, 9.71, 3.109], [8.461, 1.446, 1.148], [8.249, 6.047, 10.082], [3.314, 0.537, 6.645], [1.083, 10.169, 5.752], [8.357, 5.838, 4.201], [7.819, 0.523, 7.131], [9.313, 8.415, 8.592], [7.224, 8.479, 7.817]], "N": [[1.949, 8.969, 2.898], [1.711, 0.151, 8.536], [0.376, 6.687, 2.154], [1.566, 8.593, 0.1], [1.756, 6.488, 4.608], [5.039, 7.804, 1.098]], "Si": [[8.856, 3.114, 9.236], [2.048, 1.767, 7.986], [6.376, 2.443, 7.962], [2.255, 5.051, 5.593], [2.132, 8.228, 4.532], [0.519, 3.05, 0.595], [0.146, 4.235, 4.812], [1.548, 5.796, 3.075], [3.728, 2.235, 5.334], [5.88, 4.672, 0.213], [1.731, 7.832, 1.601], [4.706, 6.763, 2.425], [2.167, 8.65, 8.621], [3.35, 2.152, 0.483], [3.019, 4.984, 0.798], [2.723, 3.275, 3.337], [3.691, 4.44, 8.221], [3.747, 6.862, 6.872], [5.774, 2.15, 0.622], [1.627, 0.572, 2.774], [4.608, 7.231, 9.819], [0.929, 0.062, 10.079]]}}, "structure_relaxed_by_dft": {"cubic_cell_side_angstrom": 10.183, "positions_angstrom": {"C": [[8.193, 0.802, 0.315], [7.25, 8.808, 8.825], [3.977, 8.093, 8.319], [5.489, 9.215, 3.887], [1.17, 7.599, 7.459], [8.9, 7.992, 0.417], [9.348, 7.597, 6.138], [1.046, 4.074, 3.202], [3.549, 1.565, 7.025], [6.839, 3.276, 9.623], [5.368, 10.014, 5.223], [5.27, 0.134, 8.124], [3.686, 3.496, 1.792], [8.705, 8.818, 9.366], [9.84, 5.596, 7.548], [6.545, 3.748, 6.671], [1.78, 4.092, 10.015], [6.357, 7.263, 4.912], [5.255, 4.565, 7.052], [6.453, 6.378, 5.957], [7.677, 5.883, 6.582], [9.466, 6.07, 1.722], [4.353, 5.422, 9.716], [10.039, 1.054, 3.145], [9.668, 9.184, 4.538], [7.551, 0.969, 8.055], [2.424, 5.568, 7.372], [2.517, 1.569, 4.068], [8.225, 2.528, 3.535], [6.8, 3.345, 5.166], [9.017, 4.342, 7.765], [4.491, 9.173, 6.126], [9.217, 0.024, 3.666], [9.238, 0.043, 9.732], [1.012, 6.157, 7.68], [7.399, 1.463, 3.84], [7.738, 4.606, 7.099], [8.702, 4.876, 3.93], [9.044, 4.745, 2.364], [6.788, 0.632, 0.109], [5.747, 5.014, 2.114], [5.053, 7.75, 4.239], [8.723, 1.236, 8.96], [6.612, 0.023, 8.859], [3.863, 8.045, 5.35], [7.823, 3.718, 4.279], [0.337, 8.222, 6.518], [9.475, 2.339, 2.932], [2.883, 6.416, 1.975], [4.832, 1.387, 7.794], [8.785, 8.199, 4.97], [2.65, 3.137, 9.163], [5.17, 3.626, 1.81], [4.619, 9.177, 7.497], [6.397, 1.999, 4.727], [6.979, 9.173, 3.734], [7.467, 8.073, 4.429], [8.776, 6.66, 0.596], [8.927, 6.472, 6.81], [5.264, 5.845, 6.624], [5.285, 1.332, 5.097], [1.662, 1.337, 1.03], [0.72, 9.187, 5.436], [3.443, 4.001, 4.863], [7.784, 0.132, 3.585], [10.101, 3.589, 2.305]], "H": [[1.621, 1.793, 4.689], [6.681, 8.103, 9.444], [6.653, 5.03, 2.709], [6.343, 9.902, 5.713], [9.24, 8.55, 1.292], [8.148, 4.42, 1.832], [0.892, 2.247, 7.151], [4.936, 9.672, 3.063], [8.522, 1.419, 1.144], [8.304, 6.006, 10.045], [3.306, 0.572, 6.613], [1.037, 0.006, 5.742], [8.305, 5.849, 4.196], [7.849, 0.56, 7.079], [9.336, 8.376, 8.588], [7.233, 8.449, 7.791]], "N": [[1.949, 8.982, 2.895], [1.728, 0.169, 8.553], [0.365, 6.698, 2.145], [1.555, 8.592, 0.1], [1.721, 6.486, 4.617], [5.1, 7.807, 1.102]], "Si": [[8.894, 3.093, 9.213], [2.047, 1.795, 7.985], [6.373, 2.441, 7.969], [2.274, 5.072, 5.616], [2.123, 8.24, 4.543], [0.531, 3.06, 0.613], [0.145, 4.365, 4.858], [1.561, 5.81, 3.068], [3.736, 2.266, 5.351], [5.891, 4.655, 0.237], [1.758, 7.848, 1.597], [4.731, 6.754, 2.411], [2.179, 8.658, 8.615], [3.337, 2.151, 0.505], [3.024, 4.985, 0.811], [2.715, 3.298, 3.354], [3.694, 4.445, 8.256], [3.744, 6.878, 6.887], [5.757, 2.131, 0.665], [1.628, 0.586, 2.788], [4.633, 7.238, 9.827], [0.938, 0.066, 10.09]]}}, "run_times": ["melt and quenches on learned NEPs in LAMMPS, and an anneal on PET-MAD-S 1.6, 6 runs (110 atoms): 6,321 to 6,446 s each on 4 vCPUs (AMD EPYC).", "r²SCAN+rVV10 relaxation in VASP, 5 runs (110 atoms): 209 to 1,032 s each on 16 vCPUs (AMD EPYC, Intel Xeon).", "r²SCAN response to a field in VASP, with no result, 3 runs: 33 to 1,852 s each on 16 vCPUs (AMD EPYC, Intel Xeon).", "r²SCAN+rVV10 elastic constants in VASP, 5 runs (110 atoms): 481 to 1,057 s each on 16 vCPUs (AMD EPYC, Intel Xeon).", "HSE06 levels in VASP, 4 runs (110 atoms): 99 to 105 s each on 16 vCPUs (AMD EPYC).", "r²SCAN optical spectrum in VASP, 4 runs (110 atoms): 370 to 648 s each on 16 vCPUs (AMD EPYC).", "r²SCAN response to a field in VASP (110 atoms): 2,260 s on 16 vCPUs (AMD EPYC).", "r²SCAN+rVV10 force constants in VASP (110 atoms): 697 s on 16 vCPUs (AMD EPYC)."]}